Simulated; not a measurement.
{"formula": "Ca3PdAl3Ge2", "space_group": "P-62m", "property": "optical response and colour of a metal", "method": {"name": "r²SCAN", "program": "dft", "known_error": "In our tests on 21 metals, its reflectance near 633 nm missed the measured one by 4 percentage points in the median, but by 19 to 28 in copper, TiN and AuAl₂, and in an earlier test by 38 in VN."}, "notes": ["The spectrum is that of independent particles, without local fields or spin–orbit coupling. The free electrons' damping isn't calculated, but taken as 0.1 eV. The transitions between bands are smeared by 0.1 eV, and their lifetimes, which would smooth peaks and dips, are left out.", "A reflectance is a flat surface's at normal incidence, and the colour is that of its mirror reflection in daylight. They and ε are means over polarisations. The film is free-standing and has that mean ε, and the sunlight is AM1.5G. The sphere is far smaller than the wavelength, and a value for a range is a mean over photon energy. The dip is the lowest clear local minimum from 390 to 750 nm, and its place is only rough.", "The lowest plasmon is taken as the first energy at which ε₁ rises through zero with an ε₂ under 2, or under 5 if that zero is sharp. The strongest peak of energy loss can lie far higher. Over 8 eV ε₁ often grazes zero, so the plasmon can be many eV wide, and another zero could have counted. Its energy hasn't been tested against measurement."], "values": {"unscreened_plasma_energy_of_free_electrons_eV": 3.36, "least_unscreened_plasma_energy_over_polarisations_eV": 2.9, "polarisation_of_plasmon_and_onset": "across c", "lowest_plasmon_eV": 13.87, "interband_onset_eV": null, "reflectance_percent": {"450 nm": 49, "550 nm": 58, "633 nm": 46, "650 nm": 44}, "permittivity_at_633_nm": {"ε1": 12, "ε2": 17}, "dip_in_reflectance": {"wavelength_nm": 670, "reflectance_percent": 43}, "interband_ε2": {"0.5 eV": 8.4, "0.75 eV": 9.2, "1 eV": 17, "1.25 eV": 32, "1.5 eV": 25, "2 eV": 20, "3 eV": 15, "5 eV": 6.9}, "colour_CIELAB": {"L*": 79, "a*": -8, "b*": 5, "C*": 9}, "sunlight_absorbed_by_an_opaque_piece_percent": 48, "daylight_through_a_10_nm_film_percent": 19, "width_of_hyperbolic_range_eV": 0.0, "absorption_of_a_small_sphere_in_water_um2_per_um3": {"400 to 700 nm": 15, "700 to 1350 nm": 4.8}, "mean_interband_ε2_from_800_to_2500_nm": 19}, "structure": {"cell": {"a": 6.943, "c": 4.394}, "sites": [["Ca", "3f", 0.4245, 0, 0], ["Pd", "1a", 0, 0, 0], ["Al", "3g", 0.7683, 0, 0.5], ["Ge", "2d", "1/3", "2/3", 0.5]], "relaxed_in": "r²SCAN", "starting_structure": "a calculated one from the Open Quantum Materials Database"}, "ground_state": {"method": "r²SCAN", "program": "dft", "energy_above_hull_meV_per_atom": 1, "magnetic_order": "none"}, "notes_on_the_results": {"notes": ["The free electrons' plasma energy is 3.36 eV (3.6 across c and 2.9 along c). The plasmon is given for light polarised across c, where the crystal conducts best. That polarisation's ε₁ first rises through zero at 0.66 eV, but with an ε₂ of 11 that is too damped to count as a plasmon. The lowest zero that is sharp, or has little loss, is the plasmon at 13.87 eV.", "Up to 8 eV, the mean ε₂ of the transitions between bands has local peaks of 33 at 1.3 eV, 27 at 2.2 eV and 11 at 4.3 eV. For light polarised across c, the ε₂ of the transitions between bands is already over 1 at 0.3 eV, the lowest energy that is looked at, so no onset is given. A clear window, in which it stays under 1 just above the plasmon, is looked for only where the plasmon lies under 5 eV.", "At 633 nm, depending on the polarisation, it reflects 48% across c and 43% along c, a contrast of 5 points.", "Between 0.5 and 5 eV, a small sphere of it in water absorbs with its most prominent peak at 1.76 eV, where its cross-section for each volume is 9.9 μm² per μm³ and ε is 3.5 + 14i. By 5 eV that cross-section has risen further, to 83. The sphere's plasmon needs ε₁ near −3.5 and a small ε₂.", "From 2.98 eV to 4.60 eV, ε₁ is negative for one polarisation and positive for another, and that is the widest of several such stretches. But to count as hyperbolic it has to be larger in size than ε₂ in both, and no such range is 0.05 eV wide. Within that stretch it comes nearest at 3.63 eV, where ε is −5.9 + 10i across c and 3.4 + 5.7i along c."]}, "run_times": {"this_property": ["r²SCAN single point with independent-particle optics (9 atoms, 490 k-points, 116 bands, k·p interpolation between the k-points): 1.7 min on 4 vCPUs (AMD EPYC)."]}}